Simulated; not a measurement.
{"formula": "CaGa2Sb2", "space_group": "R-3m", "property": "band gap", "method": {"name": "HSE06, without phonons or spin–orbit coupling, but for the values that name the coupling", "program": "dft", "known_error": "In our tests HSE06 closed several narrow gaps, of up to 0.3 eV, and an optical one of 0.75 eV. A zero can also be false where the real crystal has a lower symmetry."}, "values": {"band_gap_eV": 0.0, "band_gap_with_spin_orbit_eV": 0.0}, "structure": {"cell": {"a": 4.283, "c": 25.966}, "sites": [["Ca", "3a", 0, 0, 0], ["Ga", "6c", 0, 0, 0.4533], ["Sb", "6c", 0, 0, 0.2545]], "relaxed_in": "r²SCAN+rVV10", "starting_structure": "a calculated one, made by putting other elements into a structure from the Materials Project or the Crystallography Open Database and relaxing it with the learned potential PET-OMat"}, "ground_state": {"method": "r²SCAN+rVV10", "program": "dft", "energy_above_hull_meV_per_atom": 14, "band_gap_eV": 0.0, "band_gap_with_spin_orbit_eV": 0.0, "magnetic_order": "none"}, "notes_on_the_results": {"notes": ["The valence and conduction bands overlap, by at least 0.36 eV.", "When HSE06 is made self-consistent with spin–orbit coupling, any gap is still under 0.05 eV."]}, "run_times": {"this_property": ["HSE06 single point (5 atoms, 128 k-points): 11 s on 16 vCPUs (AMD EPYC).", "HSE06+SOC single point (5 atoms, 128 k-points): 72 s on 16 vCPUs (AMD EPYC).", "Together these used 22 vCPU-minutes."]}}